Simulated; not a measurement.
{"formula": "Ba2Rh", "space_group": "P6_3mc", "property": "relaxed structure and formation energy", "method": {"name": "r²SCAN+rVV10", "program": "dft", "known_error": "On layered crystals in our tests, it missed measured formation enthalpies by 0.08 eV per atom and volumes by 1.9% on average. Its competing phases and elements may have used any of our builds. Put on one zero, their energies agreed within 0.13 meV per atom in nine of ten, but about one magnetic run in fifty ended in another state."}, "notes": ["A learned potential took the relaxation's first steps, and DFT finished it. No distortion of lower symmetry was looked for, except any that an order of spins or orbitals brings, so the crystal may be unstable against one.", "In our tests the cohesive energies of 22 transition metals missed by 0.4 eV per atom on average, and a compound carries its elements' errors in proportion.", "The states at the Fermi level are averaged over about 0.1 eV.", "A label such as Ba1 counts that element's sites, in the structure's order."], "values": {"formation_energy_eV_per_atom": null, "cohesive_energy_eV_per_atom": 3.57, "band_gap_eV": 0.0, "states_at_fermi_level_per_eV_per_atom": 0.47, "unenhanced_sommerfeld_coefficient_mJ_per_K2_per_mol_of_atoms": 1.11, "density_g_per_cm3": 5.06, "volume_Å3_per_atom": 41.28, "magnetic_order": "antiferromagnetic", "kind_of_order_is_decided_in_this_method": true, "net_moment_μB_per_formula_unit": 0.0, "dimensions_of_bonding": 2, "is_polar": true, "nearest_neighbours_Å": {"Ba–Rh": 3.03}, "neighbours": {"Ba1": "3 Rh at 3.03 Å", "Ba2": "3 Rh at 3.05 Å", "Rh": "6 Ba (3 at 3.03 and 3 at 3.05 Å) [octahedron, angles 85 to 95°]"}, "energy_above_hull_meV_per_atom": null}, "structure": {"cell": {"a": 4.475, "c": 14.281}, "sites": [["Ba", "2a", 0, 0, 0], ["Ba", "2b", "1/3", "2/3", 0.2241], ["Rh", "2b", "1/3", "2/3", 0.6113]], "relaxed_in": "r²SCAN+rVV10", "before_relaxation": {"source": "a calculated one from the Open Quantum Materials Database", "space_group": "P6_3mc", "cell": {"a": 4.562, "c": 14.336}, "sites": [["Ba", "2a", 0, 0, 0], ["Ba", "2b", "1/3", "2/3", 0.2279], ["Rh", "2b", "1/3", "2/3", 0.6133]]}}, "notes_on_the_results": {"notes": ["The energy above the hull has no value, since the competing phases weren't searched for spins that no one atom holds, which could lower them too. Nor were the elements, so the formation energy, which such spins could change by much of its size, has no value either. Another structure of this formula, one built by analogy in space group Fm-3m, lies 24 meV per atom below the crystal's state without spin.", "The strongest bonds, judged by their lengths, form layers, and the shortest contact between those is Ba–Ba at 4.71 Å.", "The spin density's absolute value adds up to 0.56 μB per formula unit, and the moments within atomic spheres, without their signs, to 0.01. Before it's relaxed, this state lies 3.1 meV per atom below the one without spin, and 3.6 on a finer k-mesh. Another pattern of the spins is too close in energy to rank, so the pattern is in doubt, and with it the bands near the Fermi level. DFT often gives a metal weak moments that the real one lacks, so this one's may not be real."]}, "run_times": {"relaxation_and_ground_state": ["The learned potential PET-MAD, first guess at the structure, which DFT may not use (6 atoms): 14 s on 4 vCPUs (AMD EPYC).", "r²SCAN+rVV10 single point, 8 runs (6 atoms): from 10 s (192 k-points, light settings) to 27 s (192 k-points, spin-polarised, light settings) on 4 vCPUs, summing to 2.6 min.", "r²SCAN+rVV10 single point, 2 runs (12 atoms, 96 k-points, spin-polarised, light settings): 21 to 35 s each on 16 vCPUs (AMD EPYC).", "r²SCAN+rVV10 relaxation, 2 runs (6 atoms): 14 s (484 k-points, 5 steps) and 25 s (243 k-points, spin-polarised, 6 steps) on 16 vCPUs (AMD EPYC).", "r²SCAN+rVV10 single point, 23 runs: from 11 s (6 atoms, 72 k-points, light settings) to 5.8 min (12 atoms, 288 k-points, spin-polarised) on 4 vCPUs (Intel Xeon), summing to 41 min.", "r²SCAN+rVV10 relaxation (6 atoms, 576 k-points, spin-polarised, 5 steps): 6.0 min on 4 vCPUs (Intel Xeon).", "r²SCAN+rVV10 single point with band energies (6 atoms, 576 k-points, bands at 145 k-points, spin-polarised): 6.8 min on 4 vCPUs (Intel Xeon).", "Together these used 4.2 vCPU-hours."]}}